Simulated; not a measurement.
{"step": "Si3H8* → SiH3SiH2SiH2* + H*", "covered_by": "Cl*, 14 in the cell, or 8.8 a nm²", "face": "MnP-type RhSi(011)", "about": "Part of a network of reactions for the thermal atomic layer deposition of RhSi on itself. The slab was cut from the crystal at rev-vdW-DF2's lattice (a = 5.570, b = 3.107, c = 6.393 Å), and is 7.0 Å thick, with its lowest 50% of atoms held and Si outermost. In rev-vdW-DF2 it had the lowest surface energy of 38 endings of 9 low-index faces that aren't polar, each in its smallest cell, at chemical potentials midway between those of the film's equilibria with its two neighbouring solids. In rev-vdW-DF2's tests of this slab with Cl, CO and an adatom, a finer k-mesh than the energies' moved an energy of adsorption by up to 0.02 eV (1.2%), and more held layers by 0.05 eV (3.8%), where the percentages are of those energies' mean size. The film is taken to be this form of the crystal, though it may grow in another, or be amorphous.", "method": "Plane-wave PAW DFT in our DFT code. rev-vdW-DF2 made the structures and vibrations, from starts that learned potentials proposed, and r²SCAN+rVV10, optB88-vdW and RPBE are single points on those structures. optB88-vdW is close kin to rev-vdW-DF2, so their agreement shows little. RPBE has no dispersion, so it binds large fragments too weakly, to the slab and to each other. A star marks what is adsorbed. Energies are electronic, with no zero-point energy unless they say so. PET-MAD ran with D3 dispersion. The slab is Rh48Si48, with its lowest 48 atoms held, in a cell of 1.58 nm² by 27.5 Å, with a dipole correction. Its k-mesh is 2×2 shifted for structures and 2×2 shifted for energies, which are extrapolated from a Gaussian smearing of 0.2 eV. Each energy had a search for lower electronic states. rev-vdW-DF2's also tested for a magnet, and the other methods have spin only where it found one. In a bond or a structure the slab's atoms are marked (s) and the layer's (l), and z is from the slab's highest atom under the layer alone. Atoms count as bonded within 1.22 times the sum of their covalent radii plus 0.1 Å, and hollows of different stacking aren't told apart. Wavenumbers are with the slab held still, so by the reduced mass the stretch of a bond to one of its atoms is too low, by up to about half where that atom is much the lighter. The layer is held still too, so the stretch of a heavy atom's bond to one of its light atoms can be several times too low. The layer's copies are spectators, and whatever the equation names is added to them. Every structure has that same count, which stay whole on the slab but are arranged anew, and its energy is taken against the layer alone, as its own search arranged it, which needn't be the lowest way. What is added can squeeze the spectators into the rest of a small cell, which can cost more than on a wide face at this coverage. Only a metal atom that is added, bare or in a complex, may bond to spectators, and not if one of its ligands is their like. Any other bond to one counts as another species, and so as another step. Whether such a layer would form, or last at a process's temperature, isn't tested here. Each reactant and product is at its lowest found, in a cell of its own with the whole layer. But Si3H8* was sought by landing the free molecule, so a lower form may lie behind a barrier. A path may pass through such a form, and the values still count from the given one.", "the_layer_alone_in_rev-vdW-DF2": {"copies_by_their_bonds": {"Cl to 1 Si": 8, "Cl to 2 Rh": 6}}, "search": "The learned potential PET-MAD began 18 scans and 40 guesses with the bonds half made, tried tops in 80 further arrangements of the spectators, and refined the lowest. A further search put DFT's top on the clean face among the spectators. DFT tried only the lowest few paths, and a lower one may exist. Moves between sites, of the spectators too, are taken to be faster than the step.", "known_errors": ["Against 15 barriers of small molecules on Ru, Rh, Ir and NiAl, derived from measurements (three are those of functionals that match molecular beams, one of them RPBE), the mean absolute error was 0.41 eV (46% of the mean size) in rev-vdW-DF2, 0.50 (55%) in r²SCAN+rVV10, 0.35 (39%) in optB88-vdW and 0.16 (18%) in RPBE. On average rev-vdW-DF2 put the 7 from the gas 0.56 eV (77%) too low, the 5 splittings on the surface 0.29 eV (31%) too low and the 3 recombinations 0.28 eV (22%) too high. In rev-vdW-DF2, 29 differences between them of over 0.2 eV (0.87 on average) were 58% off, and 86% had the right sign. So rev-vdW-DF2 missed our pass mark (0.2 eV and 25%, with differences under 50% off and 85% right in sign). RPBE met it. Trends between faces are barely tested. No measured case had a halogen, a precursor or a large ligand, or was on Mo or a silicide.", "That check is of clean faces. Among spectators only two values were checked, water's binding among O on Ru and CO's barrier to burning among O on Rh (with 0.44 of a layer, against the measured 0.5), and the mean absolute error was 0.18 eV (20% of the mean size) in rev-vdW-DF2, 0.33 (37%) in r²SCAN+rVV10, 0.18 (21%) in optB88-vdW and 0.27 (30%) in RPBE. These are too few for a pass.", "A lower arrangement may exist. A fragment that is no step's reactant has seldom had such a start.", "Of 161 random states and tops on covered faces, a search twice as long from another seed found one lower by over 0.1 eV for 29 (18%), by 1.12 eV at most, and only a higher one for 25. It found one for 1 of the 2 that had none.", "In 14 random cases with no spin in the narrower cells, VASP's r²SCAN+rVV10 gave the saddles' heights over their two ends within 0.008 eV of this program's on average (1.0% of their mean size), and 0.04 eV at worst."], "outcome": "The top is a saddle that was converged on DFT's forces, with a negative curvature along its mode. DFT relaxations from its two sides gave the structures before and after it. Those could stop at 0.05 eV/Å, so either may be a shelf and no true minimum.", "top_above_the_reactants_eV": {"covered": {"rev-vdW-DF2": 0.03, "r²SCAN+rVV10": 0.05, "optB88-vdW": 0.05, "RPBE": 0.04, "range": "0.02 eV, of values near zero (0.02 eV without RPBE)"}, "clean": {"rev-vdW-DF2": 0.0, "r²SCAN+rVV10": 0.01, "optB88-vdW": 0.01, "RPBE": 0.01}}, "top_above_the_free_molecule_eV": {"covered": {"rev-vdW-DF2": -0.66, "r²SCAN+rVV10": -0.78, "optB88-vdW": -0.51, "RPBE": 1.01, "range": "1.79 eV, 242% of their mean size (0.27 eV without RPBE)", "signs": "differ, but only by RPBE's"}, "clean": {"rev-vdW-DF2": -1.11, "r²SCAN+rVV10": -1.34, "optB88-vdW": -0.87, "RPBE": 0.18}}, "top_above_the_products_eV": {"covered": {"rev-vdW-DF2": 1.54, "r²SCAN+rVV10": 1.68, "optB88-vdW": 1.25, "RPBE": 0.9, "range": "0.78 eV, 58% of their mean size (0.43 eV without RPBE)"}, "clean": {"rev-vdW-DF2": 1.18, "r²SCAN+rVV10": 1.25, "optB88-vdW": 1.18, "RPBE": 1.08}}, "reaction_energy_eV": {"covered": {"rev-vdW-DF2": -1.51, "r²SCAN+rVV10": -1.63, "optB88-vdW": -1.2, "RPBE": -0.86, "range": "0.77 eV, 59% of their mean size (0.43 eV without RPBE)", "signs": "agree"}, "clean": {"rev-vdW-DF2": -1.18, "r²SCAN+rVV10": -1.24, "optB88-vdW": -1.17, "RPBE": -1.07}}, "rise_of_the_top_from_the_clean_face_eV": {"rev-vdW-DF2": 0.45, "r²SCAN+rVV10": 0.55, "optB88-vdW": 0.36, "RPBE": 0.82, "range": "0.46 eV, 84% of their mean size (0.19 eV without RPBE)", "signs": "agree"}, "entrance": "PET-MAD pressed the molecule through the layer onto the slab and lifted it off in several ways, and DFT relaxed only the highest point of the lowest one or two, with the height of its centre held and springs that keep its bonds from stretching far, which can raise it. A point whose layer then moved by over 0.8 Å is passed over, so the easiest way in may be lower. It lay 1.9 Å from the slab, and at -0.16 eV against the free molecule in rev-vdW-DF2. So no clear barrier over the gas was seen, but the potential may hide one further in. The layer moved by up to 0.3 Å in that relaxation, so a point further in may lie higher.", "rates": {"about": "By transition-state theory, at kT/h over the highest in free energy of the top and the two sides, with no tunnelling, diffusion or count of equivalent paths. Where two fragments meet, a constant is per site, and is to be multiplied by both coverages. The adsorbate's atoms vibrate harmonically on a rigid slab, with imaginary modes and those under 50 cm⁻¹ raised to that, which understates the entropy of what is loosely bound. They leave out the layer's own vibrations and the entropy of its arrangements.", "°C": [200, 300, 400], "forward": {"rev-vdW-DF2_zero_point_change_to_the_top_eV": -0.04, "rev-vdW-DF2_prefactor_over_the_top_at_300_°C_per_s": "6.2e+12", "log10_rate_constant_per_s": {"rev-vdW-DF2": [12.8, 12.9, 12.9], "r²SCAN+rVV10": [12.7, 12.7, 12.8], "optB88-vdW": [12.6, 12.7, 12.7], "RPBE": [12.7, 12.8, 12.8], "range": [0.2, 0.2, 0.2], "range_without_RPBE": [0.2, 0.2, 0.2]}}, "backward": {"rev-vdW-DF2_zero_point_change_to_the_top_eV": 0.02, "rev-vdW-DF2_prefactor_over_the_top_at_300_°C_per_s": "5.0e+13", "log10_rate_constant_per_s": {"rev-vdW-DF2": [-2.9, 0.0, 2.1], "r²SCAN+rVV10": [-4.5, -1.3, 1.0], "optB88-vdW": [0.1, 2.5, 4.2], "RPBE": [3.9, 5.6, 6.9], "range": [8.4, 6.9, 5.9], "range_without_RPBE": [4.6, 3.8, 3.2]}}, "from_the_gas": {"about": "Of an ideal gas that is trapped at every collision, and then either leaves or takes this step, on 15 sites a nm². It assumes a free way to where the path begins, which may be a ready hole in the layer, so the real chance may be orders of magnitude lower.", "collisions_per_site_and_s_at_10_Pa": [8400.0, 7600.0, 7000.0], "log10_chance_per_collision_if_the_way_in_is_free": {"rev-vdW-DF2": [0.0, -0.4, -0.9], "r²SCAN+rVV10": [0.0, 0.0, -0.3], "optB88-vdW": [-0.8, -1.5, -2.0], "RPBE": [-16.8, -14.8, -13.4], "range": [16.8, 14.8, 13.1], "range_without_RPBE": [0.8, 1.5, 1.7]}}}, "in_rev-vdW-DF2": {"apart": {"Si3H8*": "Si to 2 Rh; H to 1 Rh (×2)", "H*": "H to 1 Rh", "SiH3SiH2SiH2*": "Si to 2 Rh; H to 1 Rh (×3); Si to 2 Rh and 1 Si"}, "along_the_path": {"before": {"eV_against_the_top_on_the_structures_mesh": -0.03, "parting_Si8–H10_Å": 1.76, "bonded": "Si to 2 Rh; H to 1 Rh (×2)"}, "top": {"eV_against_the_top_on_the_structures_mesh": 0.0, "parting_Si8–H10_Å": 2.14, "bonded": "Si to 2 Rh and 1 Si; H to 1 Rh (×2)"}, "after": {"eV_against_the_top_on_the_structures_mesh": -0.04, "parting_Si8–H10_Å": 2.59, "bonded": "Si to 2 Rh and 1 Si; H to 2 Rh; H to 1 Rh"}}, "at_the_top": {"bonds_to_the_slab_Å": {"Si8–Rh(s)": [2.49, 2.56], "Si8–Si(s)": [2.9], "H10–Rh(s)": [1.61], "H11–Rh(s)": [1.7]}, "own_bonds_Å": {"Si1–H2": 1.5, "Si1–H3": 1.49, "Si1–H4": 1.49, "Si1–Si5": 2.35, "Si5–H6": 1.5, "Si5–H7": 1.49, "Si5–Si8": 2.38, "Si8–H9": 1.5, "Si8–H11": 1.65}, "bader_charge_e": 0.43, "bader_charges_e": {"Si1": 2.04, "Si5": 1.4, "Si8": 1.23}, "work_function_eV": {"the_layer_alone": 6.07, "with_it": 5.74}, "wavenumbers_cm-1": "229i 46 76 102 114 147 180 224 239 357 381 445 468 491 496 528 643 681 726 795 840 882 917 920 1313 1547 1845 2086 2127 2143 2164 2174 2181", "to_the_nearest_spectators_Å": ["H11–Cl(l) 2.63", "H10–Cl(l) 2.67", "Si8–Cl(l) 3.04"], "structure_Å": "Si1 0.00 0.00 4.92; H2 -0.05 0.68 6.25; H3 1.40 -0.40 4.63; H4 -0.88 -1.21 4.97; Si5 -0.86 1.55 3.39; H6 -2.25 1.88 3.85; H7 -0.06 2.81 3.35; Si8 -1.33 0.76 1.19; H9 -2.15 -0.49 1.31; H10 0.36 1.82 0.41; H11 -2.52 1.87 0.96; Rh(s) 0.09 0.86 -0.85; Rh(s) -2.54 1.91 -0.74; Si(s) -0.05 -1.54 -0.02; Cl(l) -4.83 1.39 2.10; Cl(l) 0.55 4.40 1.05; Cl(l) 0.20 -1.72 2.06"}}, "notes": ["In RPBE the reactant lies above the free molecule at this structure, so barriers and rates from that state mean little there."], "doubts": ["Some of these results are doubtful; see the notes after them."], "notes_on_the_results": {"doubts": ["In rev-vdW-DF2 3 of 5 starts of Si3H8* on the clean face didn't stay as they were. The lowest of those became SiH3SiHSiH3* + H*, 0.37 eV below the given state, which may be short-lived.", "On PET-MAD 14 of 48 starts of Si3H8* on the clean face broke up, so it may split as it lands. Its state is only the lowest that stayed whole.", "In rev-vdW-DF2 the minimum just after the top is shallow, and lies about 1.49 eV above the products' own states. The way on from there wasn't followed, so the barrier may be too low."]}, "run_times": ["a search for a fragment's layers with the learned potential PET-MAD (116 atoms): 2,883 s on 16 vCPUs (AMD EPYC).", "anneals by molecular dynamics, and relaxations with a learned potential, and not DFT (110 atoms): 41 s on one shared H100.", "relaxations with a learned potential, and not DFT (110 atoms): 1 s on one shared H100.", "rev-vdW-DF2 relaxation of a slab in our DFT code, 4 runs (110 atoms): 100 to 126 s each on 16 vCPUs (AMD EPYC).", "rev-vdW-DF2 single point on a slab in our DFT code, with a search for lower electronic states, 4 runs (110 to 121 atoms): 65 to 501 s each on 16 vCPUs (AMD EPYC, Intel Xeon).", "a search for a fragment's poses with the learned potential PET-MAD (107 atoms): 366 s on 16 vCPUs (AMD EPYC).", "a search for a step's saddles with the learned potential PET-MAD, 3 runs (107 to 121 atoms): 963 to 1,195 s each on 16 vCPUs (AMD EPYC, Intel Xeon).", "a search for a fragment's poses among spectators with the learned potential PET-MAD (121 atoms): 1,008 s on 16 vCPUs (Intel Xeon).", "rev-vdW-DF2 search for a saddle and its ends in our DFT code, with the learned potential PET-MAD choosing the steps, 2 runs (121 atoms): 853 to 877 s each on 16 vCPUs (AMD EPYC, Intel Xeon).", "r²SCAN+rVV10 single point on a slab in our DFT code, with a search for lower electronic states, 2 runs (110 to 121 atoms): 309 to 375 s each on 16 vCPUs (Intel Xeon).", "optB88-vdW single point on a slab in our DFT code, with a search for lower electronic states, 2 runs (110 to 121 atoms): 49 to 84 s each on 16 vCPUs (Intel Xeon).", "RPBE single point on a slab in our DFT code, with a search for lower electronic states, 2 runs (110 to 121 atoms): 29 to 103 s each on 16 vCPUs (AMD EPYC, Intel Xeon).", "rev-vdW-DF2 force constants of an adsorbate by finite differences in our DFT code, 2 runs (121 atoms): 664 to 686 s each on 16 vCPUs (AMD EPYC)."]}